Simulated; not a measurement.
{"formula": "La3AgSiSe7", "space_group": "P6_3", "property": "point defect", "of": {"defect": "Sr on Ag's site"}, "method": {"name": "HSE06 supercell at one k-point, with the atoms held where r²SCAN left them after a search in PBEsol, and corrected for its size", "program": "VASP 6.6.1, with our DFT code for the band gap and the permittivities, and pydefect 0.10.1 for the correction"}, "notes": ["Charges from +1 to −1 were calculated, in a supercell of 48 atoms whose images lie 10.9 Å apart. There, at one mean-value k-point, away from Γ, VASP relaxed ten defect structures with PBEsol, and then, with r²SCAN, the best at each charge that the defect held. A relaxation stops, often at its first step in the second functional, once it is predicted to gain under 4 meV more in the first or 8 meV in the second, and that gain is counted. One that runs out of steps may have up to 50 meV left. The size correction (after Kumagai and Oba) uses a static permittivity of 15.5 to 16.1 by axis.", "Only the nearest neighbours are listed, so longer bonds may be left out.", "A shallow level's depth isn't the hybrid's own, since the model takes its mass and permittivity from the study in r²SCAN.", "The remaining notes are on the crystal's structure and ground state.", "r²SCAN puts Cu's and Ag's filled d levels too high, so such a compound's gap is typically 0.6 to 1.1 eV too narrow, and can close."], "caution": "Some of these results are doubtful; see the notes after them.", "values": {"host_band_gap_eV": 2.36, "stable_charges": [1, 0], "transition_levels": [{"charges": "+1/0", "above_valence_band_eV": 2.31, "below_conduction_band_eV": 0.05, "kind": "shallow donor"}]}, "structure": {"cell": {"a": 10.9, "c": 6.103}, "sites": [["Ag", "2a", 0, 0, 0], ["La", "6c", 0.1247, 0.3578, 0.4606], ["Si", "2b", "1/3", "2/3", 0.8696], ["Se", "2b", "1/3", "2/3", 0.2381], ["Se", "6c", 0.0916, 0.266, 0.9745], ["Se", "6c", 0.1125, 0.5884, 0.7249]], "relaxed_in": "r²SCAN", "starting_structure": "a measured one from the Crystallography Open Database"}, "ground_state": {"method": "r²SCAN", "program": "our DFT code", "energy_above_hull_meV_per_atom": 0, "magnetic_order": "none"}, "notes_on_the_results": {"notes": ["VASP then ran HSE06 on two of the defect's structures and on the perfect cell, with the atoms held. Those are the states that were stable in r²SCAN or might become so, and the hybrid hasn't tested any other charge. The valence-band top is the perfect cell's highest level, moved by r²SCAN's step from its k-point to the true top, and the gap of 2.4 eV is HSE06's by our DFT code.", "As the Fermi level rises through the gap, the defect's charge goes from +1 to 0. (+1/0) is shallow: no deeper state of its electron was found, and a hydrogen-like model with a calculated band mass of 0.92 free-electron masses binds it by roughly 0.051 eV. No negative state was found to be stable in the gap.", "Counting from the valence-band top, the study from r²SCAN's energies, in the same gap, has (+1/0) shallow, about 0.051 eV from the conduction-band bottom by a hydrogen-like model.", "At a charge of +1, it has 6 Se at 2.88 to 3.07 Å and 1 Ag at 3.01 Å, where Ag had 3 Se at 2.56 Å and 2 Ag at 3.05 Å (of which 1 Ag is now 3.71 Å away), and lies 1.1 Å off the site, and one Ag atom has moved 1.1 Å away from the defect's site.", "In HSE06 some of the charge is in a band at a charge of 0, so that state is left out.", "Much of the conduction-band bottom lies on La, whose 4f levels r²SCAN misplaces, so the defect's levels are less sure than usual. At a charge of −1 the extra electrons spread widely from each of the search's usual starting structures that settled in PBEsol, whose conduction band lies too low. So four distorted starting structures were relaxed again at a k-point where that band lies 0.17 eV higher. None gave a settled structure with those electrons localised in the gap. A DX centre isn't ruled out.", "These further numbers aren't settled. A state at a charge of 0 isn't counted, since some of the charge is in a band. If it is counted, then by HSE06's own states, at +1 and 0, (+1/0) lies 0.14 eV inside the conduction band. The energy of so spread an electron depends on the cell. At its one k-point, the perfect crystal's lowest empty level lies 0.33 eV above the conduction-band bottom, and the electron gains up to 0.10 eV by exchange with itself.", "The remaining notes are on the crystal's structure and ground state.", "Its volume ends 8% larger than in the measured structure from which it began, which is beyond the usual error."], "on_the_method": {"known_error": "Twenty donors' levels were 0.13 eV from measured ones on average, but the eight deeper than 0.1 eV were 0.3 off and the worst 1.2."}}, "run_times": {"this_property": ["Our DFT code, r²SCAN single point (24 atoms, 36 k-points): 45 s on 4 vCPUs (Intel Xeon).", "Our DFT code, HSE06 single point with band energies (24 atoms, 36 k-points, bands at 2 k-points): 6.8 min on 32 vCPUs (Intel Xeon).", "Our DFT code, r²SCAN single point with band energies (24 atoms, 45 k-points, bands at 4 k-points): 52 s on 4 vCPUs (Intel Xeon).", "Our DFT code, r²SCAN DFPT Γ-point phonons, permittivity and Born charges with their ground state (24 atoms, 45 k-points, further k-points of its own for the field's response): 3.1 min on 16 vCPUs (AMD EPYC).", "pydefect, finite-size charge corrections, 11 runs: 2 to 3 s each on 4 vCPUs (AMD EPYC), summing to 24 s.", "Its runs, timed or not, include those on the perfect crystal, and the semilocal search for the defect's structures."]}}